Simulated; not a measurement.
{"formula": "LiInPaSe3", "space_group": "P2_1/m", "property": "magnetic ground state among collinear orders", "method": {"name": "r²SCAN+rVV10", "program": "dft", "known_error": "On compounds of Ce, Yb and the actinides in our tests, it told rightly whether a magnet has a net moment or is an antiferromagnet in 29 of 41, and gave moments to 30 of 43 that have no magnetic order. Its competing phases and elements may have used any of our builds. Put on one zero, their energies agreed within 0.13 meV per atom in nine of ten, but about one magnetic run in fifty ended in another state."}, "notes": ["The moments are spins alone, and a site's is that within a sphere whose radius is about 0.4 of its atom's shortest bond.", "The values with spin–orbit coupling rest on a further run, with no atom moved and the spins started along c. All the others leave it out.", "Few compounds of Pa have been made, so a missing competing phase is likelier than usual.", "A partly filled 5f shell has several states in r²SCAN, and a calculation can end in one that is up to 0.1 eV per atom above the lowest, with another gap and another ranking of the magnetic orders.", "The moments on protactinium are the spins alone, without the orbital moment, which opposes the spin and is usually as large or larger. The real moments on protactinium, and their order, may be quite different, or they may vanish.", "The fillings of the 5f orbitals in these states weren't compared, so some of the difference between them may not be a coupling of the spins.", "r²SCAN puts the filled 5f levels of protactinium too high and the empty ones too low, so the real gap may be much wider than r²SCAN's.", "With spin–orbit coupling a gap in r²SCAN+rVV10 is usually too narrow, so it needn't be nearer the real one than the gap without."], "caution": "Some of these results are doubtful; see the notes after them.", "structure": {"cell": {"a": 8.871, "b": 4.239, "c": 9.153, "beta": 102.85}, "sites": [["Li", "2e", 0.0782, 0.25, 0.0926], ["In", "2e", 0.1928, 0.25, 0.749], ["Pa", "2e", 0.6752, 0.25, 0.6612], ["Se", "2e", 0.1233, 0.25, 0.3792], ["Se", "2e", 0.551, 0.25, 0.3358], ["Se", "2e", 0.791, 0.25, 0.9695]], "relaxed_in": "r²SCAN+rVV10", "starting_structure": "a calculated one from the Alexandria database"}, "values": {"magnetic_order": "antiferromagnetic", "kind_of_order_is_decided_in_this_method": true, "net_moment_μB_per_formula_unit": 0.0, "site_moments_μB": {"Pa": [0.95, -0.95]}, "with_spin_orbit": {"sizes_of_spin_moments_μB": {"Pa": 0.86}}, "without_it_on_the_same_k_points": {"sizes_of_spin_moments_μB": {"Pa": 0.95}}, "list_of_orders": [{"order": "the ground state's order (spins opposed in all of the Pa–Pa pairs at 4.24 Å, half at 4.33 Å, half at 7.35 Å and half at 7.76 Å)", "energy_meV_per_magnetic_atom": -104}, {"order": "parallel spins", "energy_meV_per_magnetic_atom": 0}, {"order": "spins opposed in none of the Pa–Pa pairs at 4.24 Å, none at 4.33 Å, all at 7.35 Å and none at 7.76 Å", "energy_meV_per_magnetic_atom": 0.4}, {"order": "spins opposed in none of the Pa–Pa pairs at 4.24 Å, none at 4.33 Å, none at 7.35 Å and all at 7.76 Å", "energy_meV_per_magnetic_atom": 0.4}]}, "ground_state": {"method": "r²SCAN+rVV10", "program": "dft", "energy_above_hull_meV_per_atom": 96}, "notes_on_the_results": {"notes": ["By their coarse meshes of k-points, the list's energies can be several meV off.", "Spins are opposed in all of the Pa–Pa pairs at 4.24 Å and in half at 4.33 Å. The spins form alternating (012) layers, 3.1 Å apart.", "This is the lowest state found from ten collinear starts. The list's distances and energies, per Pa, are from rougher runs with fewer k-points, on the structure to which parallel spins first relaxed. With the two compared states relaxed and with the full k-points, this state lies 77 meV per Pa below parallel spins. The list leaves out further states, from +0.4 up. In the list, the states at 0 and +0.4 are metals.", "The ground state's band edges weren't searched for again with spin–orbit coupling, so its gap with that may be too wide."]}}